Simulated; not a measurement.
{"material": "amorphous SiO₂/largely crystalline HfO₂ with an oxide layer of In, at 10.9×10¹⁴ cations/cm²", "family": "thinner and thicker dipole layers between amorphous silica and largely crystalline hafnia", "design": {"dopant": "In", "codopant": null, "share": 50, "cations": 12}, "added_cations_1e14_per_cm2": {"In": 10.88}, "method": "Learned potentials made this structure. NEP89 quenched the two films, and PET-MAD relaxed them, and then, with every mass set to 25 u, melted the middle of the stack at 5000 K, held it at 3200 K for 4.5 ps, cooled it to 1400 K in 9 ps and then to 100 K, and relaxed it. r²SCAN at 500 eV (PAW, Γ point, dipole correction) then relaxed it for up to 12 steps, towards 0.12 eV/Å. Atoms tagged 0 stayed where the potentials put them, and those tagged 2 moved as one body. The undoped stacks' and crystalline oxides' values were calculated beforehand in the DFT code, with the same PAW files. A threshold shift is the vacuum step of a blank, which is the same stack with a layer of HfO₂, less this stack's. The blank's layer has as many cations as this one. What HSE06 adds to the blank is taken from a blank with eight. No cell was tested for whether bonds still join the silica to the hafnia.", "check_against_measurements": "At this dose the method failed its check. With La, Al and Y, mean shifts from the blank were 0.37 V off, where predicting no shift gives 0.29, though the three came out in the measured order. From the stack with no layer, which wasn't the check's zero, they were 0.20 V off. The measured values were interpolated or scaled from other doses, and the other elements and quantities are unchecked at this one. No measured shift was compared for In.", "limits": "There is no silicon channel, gate metal or fixed charge, and the layer was put at the interface by hand. The potentials have no explicit long-range electrostatics. PET-MAD's energies favour large dipoles more than r²SCAN's do, so it probably exaggerates differences between layers. The slab's free faces can set its gap. The melt's height is fixed by an assumed volume for each oxide, which the added thickness mostly repeats.", "note": "This is one small glass. Its step scatters from glass to glass by 0.6 to 1.2 V, depending on the layer, so only the mean of many is a prediction. A state's shares are as the DFT code divides it among the atoms, and another division would give other shares.", "zero_of_the_shifts": "The blank only adds HfO₂ to HfO₂, which should shift nothing, yet its vacuum step lies 0.41 ± 0.05 V from that of the stack with no layer, for an unknown cause. So the zero of these shifts is unsure by about that much, and those from the blank were mostly more negative than the measured ones. This layer's mean shift is negative from the blank and positive from the stack with no layer, so the calculation doesn't show which way it moves a threshold.", "threshold_shift_of_all_cells_V": {"mean": -0.212, "standard_error": 0.07, "cells": 126, "mean_from_the_stack_with_no_layer": 0.197}, "r2SCAN": {"vacuum_step_hafnia_less_silica_eV": -1.06, "slab_gap_eV": 2.891, "highest_filled_state_shares": {"O": 0.96, "Si": 0.01, "Hf": 0.01, "In": 0.02}, "lowest_empty_state_shares": {"O": 0.57, "Si": 0.02, "Hf": 0.06, "In": 0.36}, "threshold_shift_V": -1.219, "largest_force_left_eV_per_angstrom": 0.071, "dopants": {"In": {"effective_coordination_number": 5.1, "oxygen_bond_angstrom": 2.134, "share_of_its_oxygens_on_Si": 0.29, "share_of_its_oxygens_on_Hf": 0.63}}, "Si_O_Si_bridges": 43, "oxygens_on_one_Si": 10, "O_O_bonds": 0}, "structure_from_the_learned_potentials": {"cell_angstrom": [10.5, 10.5, 30.0], "elements": "O O O Si O O Si O O Si Si Si O O Si Si O Si O Si O Si Si Si O O Si O Si O O O Si Si O O Si O O Si O O Si O O O O O O O O O O Si O Si Si O O Si O O O O O O O O Si O O O O Hf Hf O O O O O O O O Hf Hf O O Hf O O O Hf O O O O Hf Hf O O O O Hf O Hf O O O Hf O Hf Hf O O O O O Hf Hf Hf O O O Hf Hf O O Hf O Hf O O O Hf O Hf O O O O Hf O Hf O In In O O O In O O O O O O O In In O In O O In In O O O O In O In In In", "tags": "011011110011110001000010000011011101011110111101000011001110011110001010212112212221211212111111112222111222212212111221122122111222221121122211111111111111111111111111111111", "positions_angstrom": [[9.99, 1.163, 5.355], [6.536, 1.211, 10.856], [9.373, 3.539, 15.26], [6.334, 0.602, 7.145], [0.007, 8.46, 9.303], [7.588, 2.977, 12.766], [0.135, 3.245, 14.199], [8.184, 0.699, 15.265], [8.33, 4.993, 7.847], [7.31, 4.896, 9.111], [10.471, 1.635, 9.231], [4.273, 8.591, 9.858], [8.272, 9.746, 10.673], [0.375, 2.655, 10.413], [10.016, 8.405, 7.735], [2.273, 7.023, 6.965], [2.165, 5.665, 6.067], [6.731, 3.773, 11.726], [5.89, 4.426, 8.431], [10.462, 2.546, 6.144], [2.137, 4.033, 8.136], [7.879, 7.685, 5.921], [3.825, 4.188, 11.678], [8.198, 4.75, 6.23], [9.816, 9.944, 7.235], [5.176, 10.099, 6.593], [4.969, 8.501, 6.815], [7.59, 0.715, 6.126], [4.365, 0.813, 14.546], [7.096, 6.385, 9.68], [8.616, 7.689, 7.359], [4.492, 0.912, 12.863], [0.955, 3.777, 11.379], [7.903, 9.138, 12.109], [2.608, 6.528, 8.49], [7.592, 3.908, 10.344], [9.007, 10.452, 5.91], [2.461, 3.333, 11.873], [3.694, 4.936, 10.235], [7.66, 0.526, 9.884], [0.887, 9.531, 11.684], [3.49, 7.952, 6.37], [6.422, 6.764, 11.077], [7.473, 7.612, 11.929], [8.892, 1.447, 9.522], [6.499, 9.86, 12.621], [8.546, 9.016, 5.158], [0.128, 4.089, 12.747], [6.987, 0.029, 8.51], [0.841, 7.789, 7.014], [8.214, 6.169, 5.388], [1.482, 3.083, 5.783], [4.964, 7.456, 10.87], [5.47, 0.312, 11.74], [6.249, 7.796, 6.077], [5.566, 3.624, 7.032], [2.375, 5.155, 9.311], [6.397, 5.435, 12.077], [0.956, 0.36, 9.382], [2.477, 4.132, 6.551], [10.492, 2.224, 7.727], [5.172, 3.304, 11.597], [4.751, 9.978, 10.563], [2.653, 8.785, 9.814], [3.908, 5.211, 12.964], [5.664, 2.043, 7.345], [4.088, 3.887, 6.404], [4.992, 8.235, 8.404], [1.125, 9.397, 10.114], [6.736, 4.058, 5.984], [1.15, 5.097, 10.403], [9.41, 3.754, 5.8], [3.63, 0.456, 22.828], [1.733, 3.804, 17.13], [2.218, 5.713, 23.313], [0.207, 10.146, 18.027], [2.479, 9.177, 21.147], [8.838, 2.215, 24.793], [8.84, 9.21, 24.794], [2.679, 10.462, 18.815], [1.103, 0.464, 23.028], [6.354, 3.965, 23.028], [0.781, 9.214, 24.84], [8.678, 4.453, 17.072], [10.134, 0.463, 24.42], [3.621, 4.54, 16.816], [2.45, 7.354, 19.243], [2.219, 9.213, 23.314], [2.386, 5.681, 21.155], [8.839, 5.715, 24.795], [0.978, 7.148, 14.192], [9.16, 3.876, 20.816], [7.694, 2.235, 21.193], [10.414, 7.478, 19.027], [5.267, 3.77, 19.324], [2.349, 8.521, 16.897], [3.863, 7.38, 20.7], [9.21, 0.598, 20.813], [8.882, 7.458, 22.836], [3.589, 9.211, 24.786], [8.882, 0.459, 22.837], [0.78, 2.214, 24.841], [1.206, 9.06, 19.407], [7.434, 7.44, 19.193], [1.89, 0.062, 16.715], [6.355, 0.466, 23.028], [3.629, 3.96, 22.83], [1.101, 3.963, 23.025], [4.882, 7.463, 24.415], [1.366, 1.929, 17.103], [7.47, 9.214, 23.321], [2.217, 2.214, 23.313], [10.289, 2.256, 20.669], [6.028, 2.214, 24.841], [2.35, 4.162, 19.105], [10.217, 5.563, 20.804], [10.416, 4.328, 18.1], [4.882, 0.462, 24.414], [10.134, 3.963, 24.419], [1.061, 5.786, 19.378], [3.056, 2.153, 21.057], [1.104, 7.463, 23.027], [6.355, 7.465, 23.03], [3.652, 4.034, 20.637], [4.882, 3.963, 24.414], [6.029, 5.713, 24.842], [7.311, 9.358, 17.184], [3.438, 6.822, 17.211], [6.79, 5.399, 17.472], [7.469, 2.214, 23.32], [3.587, 2.212, 24.784], [3.589, 5.715, 24.785], [0.782, 5.712, 24.84], [10.134, 7.462, 24.419], [4.952, 5.7, 20.993], [6.42, 5.597, 19.564], [3.631, 7.459, 22.829], [8.217, 0.652, 19.009], [4.956, 9.018, 20.552], [8.879, 3.962, 22.837], [7.469, 5.714, 23.322], [6.028, 9.216, 24.841], [3.741, 0.293, 20.505], [7.655, 5.644, 21.211], [9.001, 7.521, 20.692], [5.672, 6.037, 14.159], [10.355, 9.474, 20.786], [4.85, 6.843, 18.659], [9.215, 6.376, 16.556], [0.422, 7.573, 16.087], [1.411, 3.965, 15.01], [5.418, 0.759, 19.458], [5.004, 9.937, 15.052], [0.294, 9.719, 15.555], [7.276, 2.747, 17.075], [6.873, 7.511, 14.957], [5.212, 2.103, 15.125], [6.79, 2.272, 19.188], [7.411, 7.314, 16.983], [7.782, 9.354, 21.167], [5.43, 3.726, 16.635], [6.604, 4.474, 15.056], [0.227, 1.707, 13.833], [6.642, 9.477, 19.367], [2.348, 5.732, 14.221], [2.836, 0.752, 15.068], [8.863, 9.325, 13.353], [4.005, 6.654, 15.288], [1.569, 6.006, 17.166], [0.26, 10.187, 13.502], [8.032, 4.108, 19.159], [8.998, 0.19, 17.073], [7.392, 2.527, 14.73], [6.958, 9.565, 14.893]]}, "structure_after_r2SCAN": {"cell_angstrom": [10.5, 10.5, 30.0], "elements": "O O O Si O O Si O O Si Si Si O O Si Si O Si O Si O Si Si Si O O Si O Si O O O Si Si O O Si O O Si O O Si O O O O O O O O O O Si O Si Si O O Si O O O O O O O O Si O O O O Hf Hf O O O O O O O O Hf Hf O O Hf O O O Hf O O O O Hf Hf O O O O Hf O Hf O O O Hf O Hf Hf O O O O O Hf Hf Hf O O O Hf Hf O O Hf O Hf O O O Hf O Hf O O O O Hf O Hf O In In O O O In O O O O O O O In In O In O O In In O O O O In O In In In", "tags": "011011110011110001000010000011011101011110111101000011001110011110001010212112212221211212111111112222111222212212111221122122111222221121122211111111111111111111111111111111", "positions_angstrom": [[9.99, 1.163, 5.355], [6.573, 1.194, 10.848], [9.445, 3.519, 15.128], [6.334, 0.602, 7.145], [0.006, 8.456, 9.299], [7.626, 2.969, 12.706], [0.2, 3.237, 14.076], [8.239, 0.702, 15.098], [8.33, 4.993, 7.847], [7.31, 4.896, 9.111], [10.484, 1.618, 9.215], [4.278, 8.593, 9.852], [8.295, 9.711, 10.635], [0.381, 2.667, 10.358], [10.016, 8.405, 7.735], [2.273, 7.023, 6.965], [2.165, 5.665, 6.067], [6.733, 3.773, 11.705], [5.89, 4.426, 8.431], [10.462, 2.546, 6.144], [2.137, 4.033, 8.136], [7.879, 7.685, 5.921], [3.824, 4.165, 11.626], [8.198, 4.75, 6.23], [9.816, 9.944, 7.235], [5.176, 10.099, 6.593], [4.969, 8.501, 6.815], [7.59, 0.715, 6.126], [4.413, 0.778, 14.533], [7.084, 6.392, 9.642], [8.616, 7.689, 7.359], [4.585, 0.897, 12.866], [0.979, 3.773, 11.314], [7.954, 9.087, 12.069], [2.608, 6.528, 8.49], [7.6, 3.902, 10.327], [9.007, 10.452, 5.91], [2.474, 3.287, 11.788], [3.73, 4.904, 10.18], [7.685, 0.503, 9.874], [0.924, 9.499, 11.667], [3.49, 7.952, 6.37], [6.422, 6.762, 11.043], [7.508, 7.569, 11.884], [8.911, 1.426, 9.515], [6.541, 9.806, 12.575], [8.546, 9.016, 5.158], [0.134, 4.107, 12.654], [6.987, 0.029, 8.51], [0.841, 7.789, 7.014], [8.214, 6.169, 5.388], [1.482, 3.083, 5.783], [4.966, 7.464, 10.868], [5.518, 0.284, 11.719], [6.249, 7.796, 6.077], [5.566, 3.624, 7.032], [2.398, 5.152, 9.293], [6.365, 5.426, 12.021], [0.973, 0.351, 9.368], [2.477, 4.132, 6.551], [10.492, 2.224, 7.727], [5.177, 3.288, 11.601], [4.756, 9.982, 10.549], [2.663, 8.78, 9.791], [3.833, 5.239, 12.868], [5.664, 2.043, 7.345], [4.088, 3.887, 6.404], [4.992, 8.235, 8.404], [1.137, 9.385, 10.095], [6.736, 4.058, 5.984], [1.183, 5.118, 10.387], [9.41, 3.754, 5.8], [3.872, 0.39, 22.59], [1.894, 3.837, 16.899], [2.459, 5.647, 23.075], [0.333, 10.269, 18.05], [2.721, 9.117, 20.906], [9.08, 2.148, 24.555], [9.082, 9.144, 24.556], [2.879, 10.476, 18.614], [1.344, 0.397, 22.79], [6.595, 3.898, 22.79], [1.022, 9.148, 24.602], [8.855, 4.402, 16.934], [10.376, 0.396, 24.182], [3.754, 4.653, 16.598], [2.652, 7.281, 19.059], [2.46, 9.147, 23.075], [2.603, 5.61, 20.932], [9.081, 5.648, 24.557], [0.939, 7.372, 14.152], [9.403, 3.788, 20.595], [7.938, 2.171, 20.96], [10.612, 7.442, 18.748], [5.428, 3.702, 19.029], [2.292, 8.532, 16.9], [4.088, 7.335, 20.48], [9.478, 0.496, 20.557], [9.123, 7.391, 22.598], [3.83, 9.145, 24.548], [9.124, 0.392, 22.599], [1.022, 2.148, 24.603], [1.424, 9.007, 19.194], [7.622, 7.365, 18.986], [1.976, 0.119, 16.657], [6.596, 0.399, 22.79], [3.87, 3.894, 22.592], [1.342, 3.897, 22.787], [5.123, 7.397, 24.177], [1.396, 1.982, 16.885], [7.712, 9.148, 23.083], [2.458, 2.148, 23.075], [10.531, 2.178, 20.461], [6.27, 2.147, 24.603], [2.549, 4.125, 18.871], [10.416, 5.518, 20.596], [10.594, 4.3, 17.948], [5.123, 0.396, 24.175], [10.376, 3.896, 24.181], [1.26, 5.731, 19.194], [3.269, 2.103, 20.837], [1.345, 7.396, 22.789], [6.597, 7.398, 22.792], [3.844, 3.976, 20.393], [5.123, 3.897, 24.176], [6.27, 5.647, 24.604], [7.526, 9.293, 17.002], [3.547, 6.84, 17.028], [6.954, 5.311, 17.296], [7.71, 2.148, 23.082], [3.828, 2.145, 24.546], [3.83, 5.648, 24.547], [1.023, 5.646, 24.602], [10.376, 7.396, 24.181], [5.156, 5.629, 20.744], [6.637, 5.549, 19.368], [3.872, 7.393, 22.59], [8.384, 0.602, 18.808], [5.184, 8.963, 20.33], [9.121, 3.895, 22.599], [7.711, 5.648, 23.084], [6.27, 9.149, 24.603], [3.958, 0.249, 20.304], [7.875, 5.596, 20.986], [9.211, 7.466, 20.46], [5.59, 6.028, 14.062], [10.596, 9.345, 20.634], [5.045, 6.833, 18.402], [9.295, 6.319, 16.391], [0.443, 7.596, 16.125], [1.47, 4.037, 14.834], [5.602, 0.71, 19.247], [5.055, 9.917, 15.081], [0.289, 9.786, 15.572], [7.446, 2.724, 16.905], [6.82, 7.496, 14.83], [5.21, 2.06, 15.171], [6.986, 2.205, 19.0], [7.468, 7.239, 16.781], [8.011, 9.298, 20.92], [5.53, 3.714, 16.606], [6.496, 4.435, 14.884], [0.334, 1.702, 13.71], [6.855, 9.426, 19.143], [2.258, 5.91, 14.025], [2.857, 0.669, 14.938], [8.916, 9.274, 13.308], [3.926, 6.835, 15.067], [1.684, 5.989, 16.99], [0.319, 10.142, 13.492], [8.21, 4.042, 18.987], [9.175, 0.203, 16.867], [7.405, 2.528, 14.657], [7.01, 9.559, 14.816]]}, "run_times": ["melt and quench of 2 cells with the learned potential PET-MAD, 64 runs (174 atoms): 3,226 to 5,689 s each on 4 vCPUs (AMD EPYC, Intel Xeon).", "r²SCAN relaxation, 127 runs (174 atoms): 132 to 1,174 s each on 16 vCPUs (AMD EPYC, Intel Xeon).", "HSE06 single point, 4 runs (174 atoms): 539 to 1,012 s each on 16 vCPUs (AMD EPYC, Intel Xeon)."]}